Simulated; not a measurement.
{"formula": "Bi3B5O12", "space_group": "Pnma", "property": "point defect", "of": {"defect": "interstitial O"}, "method": {"name": "r²SCAN+rVV10 supercell at one k-point, searched from several starting structures in PBEsol, corrected for its size, and set against HSE06's band edges", "program": "VASP 6.6.1, with our DFT code for the band edges and the permittivity, and pydefect 0.10.1 for the correction"}, "notes": ["Charges from +2 to −2 were calculated, in a supercell of 160 atoms whose images lie 10.1 Å apart. There, at one mean-value k-point, away from Γ, VASP relaxed 17 defect structures with PBEsol, and then, with r²SCAN+rVV10, the best at each charge that the defect held. A relaxation stops, often at its first step in the second functional, once it is predicted to gain under 4 meV more in the first or 8 meV in the second, and that gain is counted. One that runs out of steps may have up to 50 meV left. The size correction (after Kumagai and Oba) uses a static permittivity of 9.3 to 16.3 by axis.", "Each charge's spin was chosen at a k-point that splits degenerate levels, and in PBEsol unless another came close there, so a higher one may be the true one. Only its likeliest places were calculated, so a lower one may have been missed. Only the nearest neighbours are listed, so longer bonds may be left out.", "The remaining notes are on the crystal's structure and ground state.", "Without spin–orbit coupling, a wide gap in r²SCAN+rVV10 of an oxide of Bi is typically within about 10% of the measured edge of absorption.", "With spin–orbit coupling a gap in r²SCAN+rVV10 is usually too narrow, so it needn't be nearer the real one than the gap without."], "caution": "Some of these results are doubtful; see the notes after them.", "structure": {"cell": {"a": 6.524, "b": 7.714, "c": 18.446}, "sites": [["Bi", "4c", 0.0374, 0.25, 0.1857], ["Bi", "8d", 0.0136, 0.5149, 0.5968], ["B", "4c", 0.2043, 0.25, 0.9888], ["B", "4c", 0.3315, 0.25, 0.4812], ["B", "4c", 0.4352, 0.25, 0.6109], ["B", "8d", 0.1285, 0.5954, 0.2313], ["O", "4c", 0.0291, 0.25, 0.0405], ["O", "4c", 0.1378, 0.25, 0.9141], ["O", "4c", 0.1849, 0.25, 0.4265], ["O", "4c", 0.276, 0.25, 0.5532], ["O", "4c", 0.3399, 0.25, 0.1476], ["O", "4c", 0.3789, 0.25, 0.7692], ["O", "8d", 0.1126, 0.5932, 0.1569], ["O", "8d", 0.1488, 0.057, 0.2666], ["O", "8d", 0.1739, 0.5914, 0.5011]], "relaxed_in": "r²SCAN+rVV10", "starting_structure": "a calculated one from the Materials Project"}, "values": {"stable_charges": null, "transition_levels": null, "formation_energy_with_fermi_level_at_valence_band_top_eV": null, "formation_energy_with_fermi_level_in_mid_gap_eV": null}, "ground_state": {"method": "r²SCAN+rVV10", "program": "our DFT code", "energy_above_hull_meV_per_atom": 16, "magnetic_order": "none"}, "notes_on_the_results": {"notes": ["The band edges are HSE06's, by our DFT code, 4.7 eV apart. Aligned by the mean electrostatic potential, HSE06's valence-band top lies 0.57 eV below r²SCAN+rVV10's, and its conduction-band bottom 0.31 eV above r²SCAN+rVV10's, whose gap is 3.82 eV with the supercell's settings. These values leave out spin–orbit coupling, which narrows the ground state's gap by 0.42 eV. Unless it is said below, a deep level stays put while those edges move, so its depth changes by that edge's shift.", "The defect's levels aren't settled, since at a charge of −2 a run didn't finish or didn't settle.", "The study goes on without counting those runs of the defect, so none of the numbers below is settled. As the Fermi level rises through the gap, the defect's charge goes from +2 to −1, then −2. (+2/−1) isn't settled: it comes out 0.75 eV above the valence-band top and 3.95 eV below the conduction-band bottom, but would move towards the trapped hole's level by as much as that one is too deep, divided by its change of charge. The crossing (+2/−2) doesn't depend on that, and lies 0.89 eV above the valence-band top. (−1/−2) lies 1.30 eV above the valence-band top and 3.40 eV below the conduction-band bottom: its hole traps itself on a pair of O that were 2.40 Å apart. That comes from the closed shell's own orbital, counted from the band edge, which avoids the self-interaction that spreads such a carrier. This level moves with that edge, so HSE06's shift is no part of its depth.", "At a charge of −2, it has 2 B at 1.46 Å, and one O atom has moved 0.9 Å away from it. At a charge of +2, with two unpaired electrons and 82% of the atoms' spin on two O, it has 1 O at 1.25 Å, and one Bi atom has moved 1.0 Å away from it. At a charge of −1 the defect has the trapped hole. It is shared by two O, which close from 2.40 to 2.24 Å and hold 57% and 25% of its orbital.", "Formation energy, not settled: −0.28 eV with the Fermi level in mid-gap (0.87 eV at the valence-band top and −4.98 eV at the conduction-band bottom), under the conditions of growth that favour the defect most, with a chemical potential, counted from the element at 0 K, of −1.10 eV for O, in equilibrium with O₂ gas at 1000 K and 1 bar. Under the conditions that favour it least, it costs 1.25 eV more. Where the energy is below zero, the defect would form until it had moved the Fermi level. These energies put the crystal 16 meV per atom above its competing phases of other formulas, which is within the functional's error, so it is taken as level with them, which narrows the chemical potentials' range or fixes them.", "At a charge of −1 the defect can capture an electron from the conduction-band bottom, which frees 3.40 eV. Its luminescence isn't settled, since its levels aren't, so these numbers are only for information. The atoms then move, by 4.5 amu^½ Å in mass-weighted distance, and give 1.24 eV to phonons, so the emission peaks at 2.16 eV. Of that relaxation, 0.24 eV is the correction for the cell's size, mostly for the ions' polarisation beyond it. The motion and its forces are only those within the cell. By the forces that set off that motion, the phonons' mean energy is 89 meV, and so the Huang–Rhys factor is 14. That makes the band 0.78 eV wide at half its height in the cold, and 0.81 eV at 300 K. The two states' parabolas cross 0.95 eV up, which is the classical barrier to capture without light. Any error in HSE06's gap passes into these energies.", "At a charge of −2 at least one starting structure didn't settle, or rearranged the whole cell, and is left out.", "The remaining notes are on the crystal's structure and ground state.", "The ground state's band edges weren't searched for again with spin–orbit coupling, so its gap with that may be too wide."], "on_the_method": {"known_error": "This sort of defect wasn't checked systematically, but donors' levels deeper than 0.1 eV were 0.4 eV from measured ones on average, and anion vacancies' 0.6 eV; formation energies were 0.5 eV off for Schottky and Frenkel pairs, nearly all in halides, and a like calculation of neutral oxygen vacancies was 0.8 eV off."}}, "run_times": {"this_property": ["Our DFT code, r²SCAN single point, 2 runs (80 atoms): 17 s (12 k-points) and 36 s (48 k-points) on 16 vCPUs (AMD EPYC).", "Our DFT code, r²SCAN single point with band energies, 3 runs (80 atoms, 12 k-points): from 23 s (bands at 7 k-points) to 51 s (bands at 22 k-points) on 16 vCPUs, summing to 1.7 min.", "Our DFT code, HSE06 single point with band energies (80 atoms, 9 k-points, bands at 5 k-points): 8.7 min on 32 vCPUs (AMD EPYC).", "Our DFT code, r²SCAN single point with band energies (80 atoms, 30 k-points, bands at 4 k-points): 28 s on 16 vCPUs (Intel Xeon Platinum 8375C).", "Our DFT code, r²SCAN DFPT Γ-point phonons, permittivity and Born charges with their ground state (80 atoms, 12 k-points, further k-points of its own for the field's response): 4.8 min on 16 vCPUs (AMD EPYC).", "pydefect, finite-size charge corrections, 26 runs: 2 to 19 s each on 4 vCPUs, summing to 2.2 min.", "Its runs, timed or not, include those on the perfect crystal, and any on an element, but not those behind its hull of competing phases."]}}